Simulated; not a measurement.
{"formula": "Mg9Ge5", "space_group": "R-3", "property": "electric field gradients and quadrupole couplings", "method": {"name": "r²SCAN", "program": "dft", "known_error": "In our tests on 74 crystals, 83 quadrupole couplings of various elements lay typically 10% from the measured ones, and within 25% four times in five, though small ones can be far off."}, "notes": ["The gradients are for atoms at rest. Vzz is the tensor's principal value of largest size. A coupling is the size of eQVzz/h, for the isotope's tabulated quadrupole moment Q (Stone, IAEA, INDC(NDS)-0833, 2021). A site's number counts its element's sites in the structure's order."], "caution": "Some of these results are doubtful; see the notes after them.", "structure": {"cell": {"a": 12.447, "c": 12.516}, "sites": [["Mg", "18f", 0.0755, 0.224, 0.252], ["Mg", "18f", 0.0731, 0.2357, 0.5815], ["Mg", "18f", 0.0762, 0.2349, 0.9161], ["Ge", "6c", 0, 0, 0.1429], ["Ge", "6c", 0, 0, 0.3608], ["Ge", "18f", 0.0012, 0.3373, 0.7498]], "relaxed_in": "r²SCAN", "starting_structure": "a guess, made by putting other elements into another crystal's structure, and relaxing or resizing it with learned potentials"}, "values": {"sites": {"Mg1": {"Vzz_1e21_V_per_m2": -0.37, "asymmetry": 0.46, "Vzz_axis": "at right angles to c", "isotope": "25Mg", "quadrupole_coupling_size_MHz": 1.76, "highest_NQR_line_MHz": 0.507}, "Mg2": {"Vzz_1e21_V_per_m2": 0.98, "asymmetry": 0.97, "isotope": "25Mg", "quadrupole_coupling_size_MHz": 4.73, "highest_NQR_line_MHz": 1.26}, "Mg3": {"Vzz_1e21_V_per_m2": 1.01, "asymmetry": 0.98, "isotope": "25Mg", "quadrupole_coupling_size_MHz": 4.88, "highest_NQR_line_MHz": 1.29}, "Ge1": {"Vzz_1e21_V_per_m2": 14.2, "asymmetry": 0.0, "isotope": "73Ge", "quadrupole_coupling_size_MHz": 67.5, "highest_NQR_line_MHz": 11.2}, "Ge2": {"Vzz_1e21_V_per_m2": 14.4, "asymmetry": 0.0, "isotope": "73Ge", "quadrupole_coupling_size_MHz": 68.3, "highest_NQR_line_MHz": 11.4}, "Ge3": {"Vzz_1e21_V_per_m2": -1.46, "asymmetry": 0.18, "isotope": "73Ge", "quadrupole_coupling_size_MHz": 6.9, "highest_NQR_line_MHz": 1.15}}}, "ground_state": {"method": "r²SCAN", "program": "dft", "energy_above_hull_meV_per_atom": 68, "magnetic_order": "none"}, "notes_on_the_results": {"notes": ["Where the asymmetry is near 1, Vzz's sign and axis say little.", "The remaining notes are on the crystal's structure and ground state.", "In r²SCAN, a gap as narrow as this crystal's is often half the real one, or less."]}, "run_times": {"this_property": ["r²SCAN single point with electric field gradients (28 atoms, 81 k-points): 11 s on 16 vCPUs (AMD EPYC)."]}}